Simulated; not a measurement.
{"formula": "Sr2BiGaO6", "space_group": "P2_1/c", "property": "spin–orbit splittings at the band edges", "method": {"name": "r²SCAN with spin–orbit coupling", "program": "dft", "known_error": "In our tests on 11 semiconductors with no atom heavier than tellurium, r²SCAN's split-off energies were typically 5% under the measured ones (in Carrier and Wei, arXiv:cond-mat/0403409), while its gaps are usually too narrow, and its spin splittings have had only one test against measurement (Sakano et al., arXiv:1205.3005)."}, "notes": ["The bands, and so the gap, were made self-consistent with spin–orbit coupling, with no atom moved.", "The crystal has an inversion, which with time reversal keeps every level twofold, so no band's spins are split.", "Coordinates of k are in the reciprocal axes of the conventional cell.", "The remaining notes are on the crystal's structure and ground state.", "The gap in r²SCAN is typically 20 to 30% too narrow, by our tests."], "structure": {"cell": {"a": 5.698, "b": 5.69, "c": 9.844, "beta": 125.22}, "sites": [["Sr", "4e", 0.2564, 0.0274, 0.751], ["Bi", "2a", 0, 0, 0], ["Ga", "2d", 0.5, 0, 0.5], ["O", "4e", 0.1913, 0.0117, 0.2568], ["O", "4e", 0.2587, 0.7118, 0.0343], ["O", "4e", 0.3237, 0.2245, 0.0347]], "relaxed_in": "r²SCAN", "starting_structure": "a calculated one from the Alexandria database"}, "values": {"r²SCAN_gap_without_the_coupling_eV": 1.22, "r²SCAN_gap_with_the_coupling_eV": 1.24, "valence_top_at": "zone-boundary point k = (0.5, 0.5, −0.5)", "conduction_bottom_at": "Γ", "valence_spin_splitting_meV": 0, "valence_spin_splitting_coefficient_α_eV_Å": 0, "conduction_spin_splitting_meV": 0, "conduction_spin_splitting_coefficient_α_eV_Å": 0}, "ground_state": {"method": "r²SCAN", "program": "dft", "energy_above_hull_meV_per_atom": 16, "magnetic_order": "none"}, "notes_on_the_results": {"notes": ["Without the coupling, neither edge is a threefold level that lies clear of the other bands, so no split-off energy is given."]}, "run_times": {"this_property": ["r²SCAN+SOC single point with band energies (20 atoms, 36 k-points, with a search for the band edges over many further k-points): 16 s on 16 vCPUs (AMD EPYC)."]}}